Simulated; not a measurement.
{"series": "Core levels of the products of the adsorption of oxidants on bare CoSi₂(111), ending in a Si–Co–Si trilayer", "what_changes": "the oxidant", "about": "These values are gathered from the members' own records, and the series may have further members that aren't given here. A pair of members is compared in the methods that have both. The methods disagree on it if two put it in opposite orders, each by more than any stated margin, and it's otherwise too close to tell if one is within that margin. Signs are counted likewise. A percentage is null where the mean size is within the margin. Agreement between methods doesn't show that they're right.", "quantities": [{"quantity": "O 1s binding energy from the Fermi level, in eV", "methods_and_checks": ["Plane-wave PAW DFT in VASP 6.6.1, as the difference of total energies with and without a core hole, corrected on a surface for the hole's periodic images. Each functional takes the same structure, which r²SCAN+rVV10 in our DFT code relaxed, mostly from a learned potential's proposal. Each element's binding energies are tied to one measured line, so the functionals' agreement on their size shows little, and it's their changes between members that test them. The runs have a frozen core, and on our test molecules r²SCAN's 2p shifts of Al, Si, P and S were on average 6 to 7% larger than all-electron PySCF's, by up to 0.6 eV, and some metals' were off by as large a share or more. A small shift whose initial- and final-state parts nearly cancel can be off by a larger one. A member with unlike atoms of an element gives the sort that its note names. Unless the quantity names an element, that atom can be of another element from one member to the next, as the one that binds comes first. Outside metals each face has its own zero, its vacuum level, so a change of binding energy between faces includes that of their potentials, and spectra wouldn't show it as it stands. Members can differ in their site and coverage, and their own records have the known errors."], "members": [{"member": "H2O2", "note": "1s of O in OH, bonded to H, and to Si and Co of the surface; its sort is unchecked against measurements", "r²SCAN": 531.71, "RPBE": 531.7, "PBEsol": 531.81}, {"member": "O2", "note": "1s of O, bonded to 2 Si of the surface; its sort is unchecked against measurements", "r²SCAN": 530.17, "RPBE": 530.18, "PBEsol": 530.4}, {"member": "O3", "note": "1s of O, bonded to 3 Si of the surface; its sort is unchecked against measurements", "r²SCAN": 531.29, "RPBE": 531.24, "PBEsol": 531.46}, {"member": "N2O", "note": "1s of O, bonded to 2 Si of the surface; its sort is unchecked against measurements", "r²SCAN": 530.28, "RPBE": 530.3, "PBEsol": 530.52}], "agreement": {"margin": 0.1, "all methods": {"on_each_member's_sign": {"agree": 4, "disagree": 0}, "on_each_pair's_order": {"agree": 6, "disagree": 0}}, "RPBE against r²SCAN": {"on_each_member's_sign": {"agree": 4, "disagree": 0}, "on_each_pair's_order": {"agree": 6, "disagree": 0}, "mean_difference": -0.0075, "mean_absolute_difference_as_percent_of_the_mean_size": 0.0, "mean_absolute_difference_in_changes_between_members_as_percent_of_their_mean_size": 4.1}, "PBEsol against r²SCAN": {"on_each_member's_sign": {"agree": 4, "disagree": 0}, "on_each_pair's_order": {"agree": 6, "disagree": 0}, "mean_difference": 0.185, "mean_absolute_difference_as_percent_of_the_mean_size": 0.0, "mean_absolute_difference_in_changes_between_members_as_percent_of_their_mean_size": 8.5}}}, {"quantity": "shift of the named atom's line from the free molecule's, in eV", "methods_and_checks": ["Plane-wave PAW DFT in VASP 6.6.1, as the difference of total energies with and without a core hole, corrected on a surface for the hole's periodic images. Each functional takes the same structure, which r²SCAN+rVV10 in our DFT code relaxed, mostly from a learned potential's proposal. Each element's binding energies are tied to one measured line, so the functionals' agreement on their size shows little, and it's their changes between members that test them. The runs have a frozen core, and on our test molecules r²SCAN's 2p shifts of Al, Si, P and S were on average 6 to 7% larger than all-electron PySCF's, by up to 0.6 eV, and some metals' were off by as large a share or more. A small shift whose initial- and final-state parts nearly cancel can be off by a larger one. A member with unlike atoms of an element gives the sort that its note names. Unless the quantity names an element, that atom can be of another element from one member to the next, as the one that binds comes first. Outside metals each face has its own zero, its vacuum level, so a change of binding energy between faces includes that of their potentials, and spectra wouldn't show it as it stands. Members can differ in their site and coverage, and their own records have the known errors."], "members": [{"member": "H2O2", "note": "1s of O in OH, bonded to H, and to Si and Co of the surface; counted from free H2O2's O bonded to H and O; its sort is unchecked against measurements", "r²SCAN": -3.87, "RPBE": -4.09, "PBEsol": -3.96}, {"member": "O3", "note": "1s of O, bonded to 3 Si of the surface; counted from free O3's O bonded to O; its sort is unchecked against measurements", "r²SCAN": -5.17, "RPBE": -5.28, "PBEsol": -5.12}, {"member": "N2O", "note": "1s of O, bonded to 2 Si of the surface; counted from free N2O's O bonded to N; its sort is unchecked against measurements", "r²SCAN": -6.24, "RPBE": -6.29, "PBEsol": -6.1}], "agreement": {"margin": 0.1, "all methods": {"on_each_member's_sign": {"agree": 3, "disagree": 0}, "on_each_pair's_order": {"agree": 3, "disagree": 0}}, "RPBE against r²SCAN": {"on_each_member's_sign": {"agree": 3, "disagree": 0}, "on_each_pair's_order": {"agree": 3, "disagree": 0}, "mean_difference": -0.127, "mean_absolute_difference_as_percent_of_the_mean_size": 2.5, "mean_absolute_difference_in_changes_between_members_as_percent_of_their_mean_size": 7.2}, "PBEsol against r²SCAN": {"on_each_member's_sign": {"agree": 3, "disagree": 0}, "on_each_pair's_order": {"agree": 3, "disagree": 0}, "mean_difference": 0.0333, "mean_absolute_difference_as_percent_of_the_mean_size": 1.8, "mean_absolute_difference_in_changes_between_members_as_percent_of_their_mean_size": 9.7}}}, {"quantity": "shift from the substrate's own line, of a surface atom that the species has changed, in eV", "methods_and_checks": ["Plane-wave PAW DFT in VASP 6.6.1, as the difference of total energies with and without a core hole, corrected on a surface for the hole's periodic images. Each functional takes the same structure, which r²SCAN+rVV10 in our DFT code relaxed, mostly from a learned potential's proposal. Each element's binding energies are tied to one measured line, so the functionals' agreement on their size shows little, and it's their changes between members that test them. The runs have a frozen core, and on our test molecules r²SCAN's 2p shifts of Al, Si, P and S were on average 6 to 7% larger than all-electron PySCF's, by up to 0.6 eV, and some metals' were off by as large a share or more. A small shift whose initial- and final-state parts nearly cancel can be off by a larger one. A member with unlike atoms of an element gives the sort that its note names. Unless the quantity names an element, that atom can be of another element from one member to the next, as the one that binds comes first. Outside metals each face has its own zero, its vacuum level, so a change of binding energy between faces includes that of their potentials, and spectra wouldn't show it as it stands. Members can differ in their site and coverage, and their own records have the known errors."], "members": [{"member": "H2O2", "note": "2p3/2 of surface Co bonded to 7 Si, and to O of the species; its sort is unchecked against measurements", "r²SCAN": -0.3, "RPBE": -0.31, "PBEsol": -0.29}, {"member": "O2", "note": "2p3/2 of surface Si bonded to 2 Co and Si, and to O of the species; its sort is unchecked against measurements", "r²SCAN": -0.16, "RPBE": -0.19, "PBEsol": -0.13}, {"member": "O3", "note": "2p3/2 of surface Si bonded to Co and Si, and to 2 O of the species; its sort is unchecked against measurements", "r²SCAN": 1.07, "RPBE": 0.94, "PBEsol": 0.96}, {"member": "N2O", "note": "2p3/2 of surface Si bonded to 2 Co and Si, and to O of the species; its sort is unchecked against measurements", "r²SCAN": -0.22, "RPBE": -0.24, "PBEsol": -0.18}], "agreement": {"margin": 0.1, "all methods": {"on_each_member's_sign": {"agree": 4, "disagree": 0}, "on_each_pair's_order": {"agree": 4, "disagree": 0, "too_close_to_tell": 2}}, "RPBE against r²SCAN": {"on_each_member's_sign": {"agree": 4, "disagree": 0}, "on_each_pair's_order": {"agree": 4, "disagree": 0, "too_close_to_tell": 2}, "mean_difference": -0.0475, "mean_absolute_difference_as_percent_of_the_mean_size": 10.9, "mean_absolute_difference_in_changes_between_members_as_percent_of_their_mean_size": 8.9}, "PBEsol against r²SCAN": {"on_each_member's_sign": {"agree": 4, "disagree": 0}, "on_each_pair's_order": {"agree": 4, "disagree": 0, "too_close_to_tell": 2}, "mean_difference": -0.0075, "mean_absolute_difference_as_percent_of_the_mean_size": 10.9, "mean_absolute_difference_in_changes_between_members_as_percent_of_their_mean_size": 11.3}}}]}